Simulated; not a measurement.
{"series": "C2H5* → C2H4* + H* on RuAl(100)", "what_changes": "the layer that covers the face", "about": "These values are gathered from the members' own records, and the series may have further members that aren't given here. A pair of members is compared in the methods that have both. The methods disagree on it if two put it in opposite orders, each by more than any stated margin, and it's otherwise too close to tell if one is within that margin. Signs are counted likewise. A percentage is null where the mean size is within the margin. Agreement between methods doesn't show that they're right.", "quantities": [{"quantity": "the top above the reactants, in eV", "methods_and_checks": ["Plane-wave PAW DFT. rev-vdW-DF2 made the structures and vibrations, from starts that learned potentials proposed, and r²SCAN+rVV10, optB88-vdW and RPBE are single points on those structures. optB88-vdW is close kin to rev-vdW-DF2, so their agreement shows little. RPBE has no dispersion, so it binds large fragments too weakly, to the slab and to each other. A star marks what is adsorbed. Energies are electronic, with no zero-point energy unless they say so. PET-MAD ran with D3 dispersion. A covered cell keeps its whole layer, and no barrier to getting through that is counted. Against 15 barriers of small molecules on Ru, Rh, Ir and NiAl, derived from measurements (three are those of functionals that match molecular beams, one of them RPBE), the mean absolute error was 0.41 eV (46% of the mean size) in rev-vdW-DF2, 0.50 (55%) in r²SCAN+rVV10, 0.35 (39%) in optB88-vdW and 0.16 (18%) in RPBE. On average rev-vdW-DF2 put the 7 from the gas 0.56 eV (77%) too low, the 5 splittings on the surface 0.29 eV (31%) too low and the 3 recombinations 0.28 eV (22%) too high. In rev-vdW-DF2, 29 differences between them of over 0.2 eV (0.87 on average) were 58% off, and 86% had the right sign. So rev-vdW-DF2 missed our pass mark (0.2 eV and 25%, with differences under 50% off and 85% right in sign). RPBE met it. Trends between faces are barely tested. No measured case had a halogen, a precursor or a large ligand, or was on Mo or a silicide. That check is of clean faces. Among spectators only two values were checked, water's binding among O on Ru and CO's barrier to burning among O on Rh (with 0.44 of a layer, against the measured 0.5), and the mean absolute error was 0.18 eV (20% of the mean size) in rev-vdW-DF2, 0.33 (37%) in r²SCAN+rVV10, 0.18 (21%) in optB88-vdW and 0.27 (30%) in RPBE. These are too few for a pass."], "members": [{"member": "none", "rev-vdW-DF2": 1.22, "r²SCAN+rVV10": 1.33, "optB88-vdW": 1.21, "RPBE": 1.26}, {"member": "Al*, 10 in the cell, or 9.3 a nm²", "rev-vdW-DF2": 1.55, "r²SCAN+rVV10": 1.53, "optB88-vdW": 1.62, "RPBE": 1.67}], "agreement": {"margin": 0.05, "all methods but RPBE": {"on_each_member's_sign": {"agree": 2, "disagree": 0}, "on_each_pair's_order": {"agree": 1, "disagree": 0}}, "all methods": {"on_each_member's_sign": {"agree": 2, "disagree": 0}, "on_each_pair's_order": {"agree": 1, "disagree": 0}}, "r²SCAN+rVV10 against rev-vdW-DF2": {"on_each_member's_sign": {"agree": 2, "disagree": 0}, "on_each_pair's_order": {"agree": 1, "disagree": 0}, "mean_difference": 0.045, "mean_absolute_difference_as_percent_of_the_mean_size": 4.7, "mean_absolute_difference_in_changes_between_members_as_percent_of_their_mean_size": 39.4}, "optB88-vdW against rev-vdW-DF2": {"on_each_member's_sign": {"agree": 2, "disagree": 0}, "on_each_pair's_order": {"agree": 1, "disagree": 0}, "mean_difference": 0.03, "mean_absolute_difference_as_percent_of_the_mean_size": 2.9, "mean_absolute_difference_in_changes_between_members_as_percent_of_their_mean_size": 24.2}, "RPBE against rev-vdW-DF2": {"on_each_member's_sign": {"agree": 2, "disagree": 0}, "on_each_pair's_order": {"agree": 1, "disagree": 0}, "mean_difference": 0.08, "mean_absolute_difference_as_percent_of_the_mean_size": 5.8, "mean_absolute_difference_in_changes_between_members_as_percent_of_their_mean_size": 24.2}}}]}